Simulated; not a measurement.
{"property": "XPS core-level shifts at a defect", "host": "bixbyite In₂O₃", "formula": "In2O3", "space_group": "Ia-3", "defect": "Pb on a site of In", "symbol": "Pb_In(+1)", "charge": 1, "series": ["Core-level shifts of the host's atoms around a guest on a site of In in bixbyite In₂O₃"], "method": "Every value is calculated by DFT, and not measured, in the plane-wave PAW program VASP 6.6.1. The cell has 160 sites, on a lattice from r²SCAN in our DFT code, with one mean-value k-point, a cutoff of 410 eV and the PAW files In_d, O and Pb_d. The start is the lowest state of this charge in an earlier search of many sites, shapes and spins, in r²SCAN and HSE06. Its relaxation is in the meta-GGA r²SCAN, as a closed shell. That state's bonds, charges and core levels are used to choose at most three atoms, within 5.5 Å of the defect. On that structure, r²SCAN, the screened hybrid HSE06 and the GGA PBEsol give each one's binding energy as the difference of two total energies (ΔSCF), without and with a whole core hole. Its electron leaves the cell, the valence electrons relax, and the atoms and the other core electrons are held. The hole has no spin, and there is no spin–orbit coupling. Such an energy holds a constant of the PAW file, so only its shift is given, from a reference in the same supercell. Our own code aligns each cell with the perfect one by its far atoms' core levels, and takes out the potential of a charged defect's images, as Kumagai and Oba's point charges (Phys. Rev. B 89, 195205) in the crystal's calculated static permittivity. Bader charges are from critic2, with the smooth valence density summed in the whole density's basins, so they can differ from all-electron ones. The warm-ups start from neutral atoms' density, which in a charged cell draws a harmless warning from VASP's mixer (BRMIX).", "definitions": "A positive shift is to a higher binding energy. It's that between two peaks of one sample, with one Fermi level, in the limit of few defects. A defect that moves the Fermi level also moves all the peaks together, which isn't counted. A charged defect's own potential is counted, with no screening by free carriers or by a nearby defect of the other sign. The initial-state part is from the Kohn–Sham core level in the ground state, and the screening part is the rest, which is negative where the electrons screen the hole better than at the reference. The final state is the one that an SCF with a closed shell reached, and there are no satellites, widths or intensities. Few atoms lie beside a dilute defect, so a shift doesn't show that its peak could be seen. A small v is a vacancy.", "lab_check": "This method missed its lab check, whose mark was a mean miss of 25%. On 36 shifts of a host's atom with one or two known bonds changed, r²SCAN's mean miss was 0.63 eV, or 56% of the measured shifts' mean size (59% in HSE06 and 52% in PBEsol). Of the 34 that were measured at 0.3 eV or more, it gave 33 the right sign and 1 almost no shift, but it gave the smaller shift of Si–H in silicon the wrong sign. All are lines of O, C, Si, Ge or As, so no metal's line was checked, and none was measured at a lone defect in a bulk crystal. They are of the same bond at a surface, at an interface or in a film, where its strain, screening and charge differ. Our shift was too large in 13 of the 14 where our defect was charged (mostly O–H), and too small in 15 of the 22 where it was neutral. On 6 shifts between two forms of a guest, mostly in heavily doped or implanted samples, r²SCAN's mean miss was 2.55 eV (89%), with every sign right. Most of that miss is from two shifts in SiO₂ between forms of opposite charge, which it made about 2.5 times too large.", "known_error": "In our tests in r²SCAN, a cell about twice as large moved 35 shifts at 16 charged defects by a mean 0.02 eV (1.5% of their mean size) and at most 0.08, and 12 shifts at 6 neutral ones by a mean 0.04 eV (6%) and at most 0.15, at a deep defect in silicon. A cutoff of 600 eV with harder PAW files for the light elements moved 20 shifts by a mean 0.01 eV (0.7%). Like atoms' core levels in the perfect cells differ by up to 0.04 eV, and mostly by under 0.01, so a shift of under 0.1 eV means little. Searching 47 defects again, with three times the random moves, found a state that was over 0.1 eV lower at 5 of their 154 stable charges (3%), all in oxides.", "notes": ["Pb's own line isn't given, as this defect is the reference for Pb's other forms in this crystal."], "lines": [{"line": "O 1s", "atom": "O3", "which": "the O whose bonds the defect changes most, or one of several such, which is on or near a site of its own, 2.1 Å from the nearest part of the defect", "neighbours_in_r²SCAN": "1 Pb at 2.14 Å and 3 In at 2.21 to 2.26 Å", "Bader_charge_in_r²SCAN_e": -1.22, "against": "the line of O in the perfect crystal", "shift_eV": {"r²SCAN": 0.62, "HSE06": 0.66, "PBEsol": 0.58}, "agreement_between_methods": "The three methods agree on the sign. They span 0.08 eV, or 13% of their mean size.", "parts_in_r²SCAN_eV": {"initial_state": 0.85, "screening": -0.23}, "alignment_and_images_included_in_r²SCAN_eV": 0.31, "reference_sites_in_r²SCAN": [{"neighbours": "4 In at 2.13 to 2.23 Å", "Bader_charge_e": -1.29}], "shift_in_r²SCAN_in_a_cell_of_320_sites_eV": 0.61}, {"line": "In 3d", "atom": "In13", "which": "of the In at and around the defect, the one with the largest initial-state shift, which is on or near a site of its own, 3.4 Å from the nearest part of the defect", "neighbours_in_r²SCAN": "6 O at 2.11 to 2.26 Å", "Bader_charge_in_r²SCAN_e": 1.93, "against": "the line of In on the same kind of site in the perfect crystal", "shift_eV": {"r²SCAN": 0.41, "HSE06": 0.42, "PBEsol": 0.39}, "shift_from_the_mean_line_of_all_its_sites_eV": {"r²SCAN": 0.42, "HSE06": 0.44, "PBEsol": 0.41}, "agreement_between_methods": "The three methods agree on the sign. They span 0.03 eV, or 7% of their mean size.", "parts_in_r²SCAN_eV": {"initial_state": 0.42, "screening": -0.01}, "alignment_and_images_included_in_r²SCAN_eV": 0.3, "reference_sites_in_r²SCAN": [{"share": 0.25, "neighbours": "6 O at 2.18 Å", "Bader_charge_e": 1.94, "shift_from_the_mean_eV": -0.04}, {"is_this_atom's": true, "share": 0.75, "neighbours": "6 O at 2.13 to 2.23 Å", "Bader_charge_e": 1.93, "shift_from_the_mean_eV": 0.01}], "shift_in_r²SCAN_in_a_cell_of_320_sites_eV": 0.41}], "structure_in_r²SCAN": {"shape": "One Pb lies on a 6-fold site of In, with 6 O at 2.14 to 2.22 Å. The site of In that holds Pb is of kind 2 of 2, which has 6 O at 2.13 to 2.23 Å in the perfect crystal.", "largest_force_eV_per_Å": 0.03, "triplet_above_the_closed_shell_at_this_structure_and_k_point_eV": 2.19, "nearest_and_most_shifted_atoms": {"columns": "atom, x, y and z (Å from the defect's middle), Bader charge (e), and initial-state shift (eV; In 3d and O 1s) from its own site in the perfect crystal, or for one of the defect's own atoms from its reference", "rows": ["Pb1 0.000 0.000 0.000 +2.08 –", "O2 1.544 -0.964 1.116 -1.22 +0.85", "O3 1.544 0.965 -1.115 -1.22 +0.85", "O4 -0.761 1.334 1.576 -1.23 +0.78", "O5 -0.762 -1.335 -1.576 -1.23 +0.78", "O6 -1.221 -1.427 1.189 -1.23 +0.83", "O7 -1.222 1.427 -1.189 -1.23 +0.83", "In8 -2.213 -0.001 2.565 +1.94 +0.42", "In9 -2.213 0.001 -2.565 +1.94 +0.42", "In10 -2.215 2.561 0.355 +1.93 +0.41", "In11 -2.215 -2.561 -0.355 +1.93 +0.41", "In12 0.360 2.218 -2.573 +1.93 +0.42", "In13 0.360 -2.218 2.574 +1.93 +0.42", "O14 -3.517 0.966 1.117 -1.28 +0.35", "O15 -3.517 -0.966 -1.116 -1.28 +0.35", "In16 2.908 0.009 2.560 +1.94 +0.33"]}, "primitive_cell_Å": ["5.0785 5.0785 5.0785", "5.0785 -5.0785 -5.0785", "-5.0785 5.0785 -5.0785"], "supercell_matrix": [[-1, 1, 0], [-1, -1, -2], [-1, -2, -1]], "nearest_image_Å": 14.4}, "run_times": ["r²SCAN relaxation in VASP, with core levels and a triplet's single point (160 atoms): 1,218 s on 16 vCPUs (AMD EPYC).", "r²SCAN relaxation of the perfect cell in VASP, with core levels and Bader charges (160 atoms): 545 s on 16 vCPUs (AMD EPYC).", "r²SCAN single point in VASP, and its Bader charges in critic2, 2 runs (160 atoms): 723 to 965 s each on 16 vCPUs (AMD EPYC).", "r²SCAN single points without a core hole and with each, in VASP, from a semilocal warm-up, 3 runs (160 atoms): 1,473 to 2,514 s each on 16 vCPUs (AMD EPYC).", "HSE06 single point without a core hole, in VASP, from a semilocal warm-up, 2 runs (160 atoms): 1,614 to 1,957 s each on 16 vCPUs (AMD EPYC, Intel Xeon).", "HSE06 single point with a core hole, in VASP, from a semilocal warm-up, 5 runs (160 atoms): 1,408 to 2,831 s each on 16 vCPUs (AMD EPYC, Intel Xeon).", "PBEsol single points without a core hole and with each, in VASP, from a semilocal warm-up, 3 runs (160 atoms): 446 to 1,126 s each on 16 vCPUs (AMD EPYC).", "PBEsol single point without a core hole, in VASP, from a semilocal warm-up (160 atoms): 215 s on 16 vCPUs (AMD EPYC).", "r²SCAN relaxation in VASP, with core levels and a triplet's single point (320 atoms): 3,670 s on 32 vCPUs (Intel Xeon).", "r²SCAN relaxation of the perfect cell in VASP, with core levels (320 atoms): 1,387 s on 32 vCPUs (AMD EPYC).", "r²SCAN single points without a core hole and with each, in VASP, from a semilocal warm-up, 3 runs (320 atoms): 1,691 to 7,404 s each on 32 vCPUs (AMD EPYC, Intel Xeon)."]}